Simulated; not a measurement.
{"formula": "MgTiZn2", "space_group": "P4/mmm", "property": "Bader charges", "method": {"name": "r²SCAN, with Bader's analysis of the density", "program": "our DFT code", "known_error": "In our tests on over 100 crystals, our DFT code's and VASP's mean charges of an element differed by 0.01 e in the median, and by about 0.3 e at most, in perchlorates, where our DFT code's match a calculation with all the electrons."}, "notes": ["A Bader charge is not an oxidation state: in a salt it's usually smaller, and in an alloy it also counts how the atoms share the space.", "Our own script averages the atoms' charges, and gives any maximum of the density on a bond between two like atoms of a non-metal or metalloid to those atoms.", "Electrons between the atoms, as in an electride, count as an atom's unless the density has a maximum there.", "The remaining notes are on the crystal's structure and ground state.", "r²SCAN can give a metal moments that are too large, or that the real one lacks, and can choose the wrong order."], "caution": "The crystal's structure or ground state is in some doubt; see the notes after the results.", "structure": {"cell": {"a": 2.957, "c": 7.391}, "sites": [["Mg", "1a", 0, 0, 0], ["Ti", "1b", 0, 0, 0.5], ["Zn", "2h", 0.5, 0.5, 0.2549]], "relaxed_in": "r²SCAN", "starting_structure": "a calculated one from the Alexandria database"}, "values": {"mean_charges_e": {"Mg": 1.52, "Ti": 1.06, "Zn": -1.29}, "mean_basin_volumes_Å3": {"Mg": 6.2, "Ti": 12.4, "Zn": 23.0}}, "ground_state": {"method": "r²SCAN", "program": "our DFT code", "energy_above_hull_meV_per_atom": 47, "magnetic_order": "ferromagnetic", "kind_of_order_is_decided_in_this_method": false}, "notes_on_the_results": {"notes": ["The remaining notes are on the crystal's structure and ground state.", "The magnetic order is undecided, since the lowest states are too close to rank with confidence."]}, "run_times": {"this_property": ["Our DFT code, r²SCAN single point with Bader charges, 2 runs (4 atoms, 3,072 k-points, spin-polarised): 41 to 81 s each on 4 vCPUs (AMD EPYC)."]}}